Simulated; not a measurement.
{"formula": "LiAgHfCl6", "space_group": "P-31c", "property": "Bader charges", "method": {"name": "r²SCAN, with Bader's analysis of the density", "program": "our DFT code", "known_error": "In our tests on over 100 crystals, our DFT code's and VASP's mean charges of an element differed by 0.01 e in the median, and by about 0.3 e at most, in perchlorates, where our DFT code's match a calculation with all the electrons."}, "notes": ["A Bader charge is not an oxidation state: in a salt it's usually smaller, and in an alloy it also counts how the atoms share the space.", "Our own script averages the atoms' charges, and gives any maximum of the density on a bond between two like atoms of a non-metal or metalloid to those atoms.", "The values leave out spin–orbit coupling.", "The remaining notes are on the crystal's structure and ground state.", "r²SCAN puts Cu's and Ag's filled d levels too high, so such a compound's gap is typically 1 to 2 eV too narrow, and can close."], "structure": {"cell": {"a": 6.404, "c": 11.925}, "sites": [["Li", "2c", "1/3", "2/3", 0.25], ["Ag", "2b", 0, 0, 0], ["Hf", "2d", "2/3", "1/3", 0.25], ["Cl", "12i", 0.0113, 0.3597, 0.632]], "relaxed_in": "r²SCAN", "starting_structure": "a calculated one from the Alexandria database"}, "values": {"mean_charges_e": {"Li": 0.91, "Ag": 0.69, "Hf": 2.5, "Cl": -0.68}, "mean_basin_volumes_Å3": {"Li": 3.6, "Ag": 19.9, "Hf": 11.5, "Cl": 29.4}}, "ground_state": {"method": "r²SCAN", "program": "our DFT code", "energy_above_hull_meV_per_atom": 0, "magnetic_order": "none"}, "run_times": {"this_property": ["Our DFT code, r²SCAN single point with Bader charges (18 atoms, 144 k-points): 40 s on 4 vCPUs (Intel Xeon)."]}}